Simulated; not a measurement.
{"formula": "Tl2MgBrCl3", "space_group": "Immm", "property": "Bader charges", "method": {"name": "r²SCAN+rVV10, with Bader's analysis of the density", "program": "our DFT code", "known_error": "In our tests on over 100 crystals, our DFT code's and VASP's mean charges of an element differed by 0.01 e in the median, and by about 0.3 e at most, in perchlorates, where our DFT code's match a calculation with all the electrons."}, "notes": ["A Bader charge is not an oxidation state: in a salt it's usually smaller, and in an alloy it also counts how the atoms share the space.", "Our own script averages the atoms' charges, and gives any maximum of the density on a bond between two like atoms of a non-metal or metalloid to those atoms.", "The values leave out spin–orbit coupling.", "The remaining notes are on the crystal's structure and ground state.", "Without spin–orbit coupling, the gap in r²SCAN+rVV10 of a halide of Tl or Pb is typically about 10% too narrow.", "With spin–orbit coupling a gap in r²SCAN+rVV10 is usually too narrow, so it needn't be nearer the real one than the gap without."], "structure": {"cell": {"a": 4.898, "b": 5.207, "c": 15.758}, "sites": [["Tl", "4i", 0, 0, 0.3545], ["Mg", "2a", 0, 0, 0], ["Br", "2d", 0.5, 0, 0.5], ["Cl", "2b", 0, 0.5, 0.5], ["Cl", "4i", 0, 0, 0.1581]], "relaxed_in": "r²SCAN+rVV10", "starting_structure": "a calculated one from the Alexandria database"}, "values": {"mean_charges_e": {"Tl": 0.77, "Mg": 1.73, "Br": -0.78, "Cl": -0.83}, "mean_basin_volumes_Å3": {"Tl": 32.8, "Mg": 5.4, "Br": 31.2, "Cl": 32.1}}, "ground_state": {"method": "r²SCAN+rVV10", "program": "our DFT code", "energy_above_hull_meV_per_atom": 73, "magnetic_order": "none"}, "run_times": {"this_property": ["Our DFT code, r²SCAN+rVV10 single point with Bader charges (7 atoms, 192 k-points): 20 s on 4 vCPUs (Intel Xeon)."]}}